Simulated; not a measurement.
{"step": "Ir(CH2CHCH2)* → Ir(CH2CHCH)* + H*", "face": "Ir(211)", "about": "Part of a network of reactions for the thermal atomic layer deposition of Ir on itself. The slab was cut from the crystal at rev-vdW-DF2's lattice (a = 3.859 Å), and is 8.5 Å thick, with its lowest 50% of atoms held. It has (111) terraces three atoms wide, between (100) steps. In rev-vdW-DF2's tests of this slab with Cl, CO and an adatom, a finer k-mesh than the energies' moved an energy of adsorption by up to 0.008 eV (0.4%), a wider cell (where the site was the same) by 0.009 eV (0.5%), and more held layers by 0.02 eV (1.2%), where the percentages are of those energies' mean size.", "method": "Plane-wave PAW DFT in our DFT code. rev-vdW-DF2 made the structures and vibrations, from starts that learned potentials proposed, and r²SCAN+rVV10, optB88-vdW and RPBE are single points on those structures. optB88-vdW is close kin to rev-vdW-DF2, so their agreement shows little, and RPBE has no dispersion, so it binds large fragments too weakly. A star marks what is adsorbed. Each fragment is alone in its cell on a clean face, where a film that grows is crowded and rough. Energies are electronic, with no zero-point energy unless they say so. The slab is Ir72, with its lowest 36 atoms held, in a cell of 1.09 nm² by 25 Å, with a dipole correction. Its k-mesh is 2×2 shifted for structures and 3×3 shifted for energies, which are extrapolated from a Gaussian smearing of 0.2 eV. Each energy had a search for lower electronic states. rev-vdW-DF2's also tested for a magnet, and the other methods have spin only where it found one. Wavenumbers are with the slab held still, so by the reduced mass the stretch of a bond to one of its atoms is too low, by up to about half where that atom is much the lighter. Reactants and products are each at their lowest found, and apart, from runs that aren't among those timed here. Atoms count as bonded within 1.22 times the sum of their covalent radii plus 0.1 Å, and hollows of different stacking aren't told apart.", "search": "The learned potential PET-MAD began 18 scans and 40 guesses with the bonds half made, and refined the lowest, which it also tried at 24 other places. Another learned potential climbed from 32 copies of the lowest tops. DFT tried 4 of the lowest paths, and a lower one may exist. Moves between sites and conformers are taken to be faster than the step. One calculator jumped between all these structures, which is the likely cause of any warning on its trajectory's energy.", "known_errors": ["Against 15 barriers of small molecules on Ru, Rh, Ir and NiAl, derived from measurements (three are those of functionals that match molecular beams, one of them RPBE), the mean absolute error was 0.41 eV (46% of the mean size) in rev-vdW-DF2, 0.50 (55%) in r²SCAN+rVV10, 0.35 (39%) in optB88-vdW and 0.16 (18%) in RPBE. On average rev-vdW-DF2 put the 7 from the gas 0.56 eV (77%) too low, the 5 splittings on the surface 0.29 eV (31%) too low and the 3 recombinations 0.28 eV (22%) too high. In rev-vdW-DF2, 29 differences between them of over 0.2 eV (0.87 on average) were 58% off, and 86% had the right sign. So rev-vdW-DF2 missed our pass mark (0.2 eV and 25%, with differences under 50% off and 85% right in sign). RPBE met it. Trends between faces are barely tested. No measured case had a halogen, a precursor or a large ligand, or was on Mo or a silicide.", "In all 26 whole reactions that were checked against tabulated enthalpies (of metal halides, carbonyls and RuO₄), all four methods put the way from the gaseous precursor to the film too far uphill, by a mean 1.6 to 1.9 eV a molecule (47% to 57% of the mean size). Their spread doesn't show this error, and how it's shared among the steps is unknown.", "A random 162 steps were searched again on PET-MAD alone, about three times as hard and from another seed. In rev-vdW-DF2 its top was over 0.1 eV lower (about 14% of a typical barrier) in 24, and that much higher in 11. Only 10 of the lower ones were converged saddles that lead to the products, and those were at most 0.5 eV lower.", "As a test of the program alone, VASP made r²SCAN+rVV10 single points on the same structures for 1099 steps of smaller fragments without spin. Its barriers differed from our DFT code's by a mean 0.004 eV (0.6% of their mean size), and by at most 0.03."], "outcome": "The top is a saddle that was converged on DFT's forces, with a negative curvature along its mode. DFT relaxations from its two sides gave the structures before and after it. Those could stop at 0.05 eV/Å, so either may be a shelf and no true minimum.", "top_above_the_reactants_eV": {"rev-vdW-DF2": 0.49, "r²SCAN+rVV10": 0.44, "optB88-vdW": 0.56, "RPBE": 0.68, "range": "0.24 eV, 44% of their mean size (0.12 eV without RPBE)"}, "reaction_energy_eV": {"rev-vdW-DF2": -0.33, "r²SCAN+rVV10": -0.41, "optB88-vdW": -0.26, "RPBE": -0.16, "range": "0.25 eV, 86% of their mean size (0.15 eV without RPBE)", "signs": "agree"}, "rates": {"about": "By transition-state theory, at kT/h over the highest in free energy of the top and the two sides, with no tunnelling, diffusion or count of equivalent paths. Where two fragments meet, a constant is per site, and is to be multiplied by both coverages. The adsorbate's atoms vibrate harmonically on a rigid slab, with imaginary modes and those under 50 cm⁻¹ raised to that, which understates the entropy of what is loosely bound.", "°C": [200, 300, 400], "forward": {"rev-vdW-DF2_zero_point_change_to_the_top_eV": -0.16, "rev-vdW-DF2_prefactor_over_the_top_at_300_°C_per_s": "4.6e+12", "log10_rate_constant_per_s": {"rev-vdW-DF2": [9.0, 9.7, 10.2], "r²SCAN+rVV10": [9.6, 10.2, 10.6], "optB88-vdW": [8.4, 9.2, 9.7], "RPBE": [7.1, 8.1, 8.8], "range": [2.5, 2.1, 1.8], "range_without_RPBE": [1.2, 1.0, 0.9]}}, "backward": {"rev-vdW-DF2_zero_point_change_to_the_top_eV": -0.01, "rev-vdW-DF2_prefactor_over_the_top_at_300_°C_per_s": "9.5e+12", "log10_rate_constant_per_s": {"rev-vdW-DF2": [4.2, 5.8, 6.9], "r²SCAN+rVV10": [4.0, 5.6, 6.7], "optB88-vdW": [4.3, 5.9, 7.0], "RPBE": [4.1, 5.7, 6.8], "range": [0.3, 0.3, 0.3], "range_without_RPBE": [0.3, 0.3, 0.3]}}}, "in_rev-vdW-DF2": {"apart": {"Ir(CH2CHCH2)*": "Ir to 5 Ir; C to 1 Ir", "Ir(CH2CHCH)*": "Ir to 5 Ir; C to 2 Ir", "H*": "H to 2 Ir"}, "along_the_path": {"before": {"eV_against_the_top_on_the_structures_mesh": -0.51, "parting_C7–H9_Å": 1.1, "bonded": "Ir to 5 Ir; C to 1 Ir"}, "top": {"eV_against_the_top_on_the_structures_mesh": 0.0, "parting_C7–H9_Å": 1.59, "bonded": "Ir to 5 Ir; C to 2 Ir; H to 1 Ir"}, "after": {"eV_against_the_top_on_the_structures_mesh": -0.62, "parting_C7–H9_Å": 2.95, "bonded": "Ir to 5 Ir; C to 2 Ir; H to 2 Ir"}}, "at_the_top": {"bonds_to_the_slab_Å": {"Ir1–Ir(s)": [2.52, 2.63, 2.65, 2.75, 2.78], "C7–Ir(s)": [2.06, 2.23], "H9–Ir(s)": [1.66]}, "own_bonds_Å": {"Ir1–C2": 2.14, "C2–H3": 1.09, "C2–H4": 1.1, "Ir1–C5": 2.28, "C2–C5": 1.43, "C5–H6": 1.1, "C5–C7": 1.48, "C7–H8": 1.1}, "bader_charge_e": -0.11, "bader_charges_e": {"Ir1": 0.1, "C2": -0.1, "H3": 0.04, "H4": 0.04, "C5": -0.07, "H6": 0.05, "C7": -0.23, "H8": 0.07, "H9": -0.01}, "work_function_eV": {"clean": 5.53, "with_it": 4.84}, "d_band_centre_of_the_bonded_atoms_when_clean_eV": -2.07, "largest_move_of_a_slab_atom_Å": 0.16, "wavenumbers_cm-1": "808i 81 104 134 147 162 244 343 391 424 539 579 727 833 880 908 933 1036 1171 1211 1339 1419 1907 2941 2997 3017 3059", "structure_Å": "Ir1 0.00 0.00 0.82; C2 -0.86 1.48 2.10; H3 -0.17 1.78 2.89; H4 -1.27 2.32 1.52; C5 -1.69 0.34 2.32; H6 -1.46 -0.28 3.19; C7 -2.99 -0.02 1.70; H8 -3.61 -0.64 2.36; H9 -3.88 1.29 1.66; Ir(s) 1.36 -0.91 -1.27; Ir(s) -0.80 0.84 -1.43; Ir(s) 1.65 1.67 -0.62; Ir(s) -2.30 -1.03 0.04; Ir(s) -0.15 -2.66 0.02; Ir(s) -4.31 0.82 0.12"}}, "run_times": ["a search for a fragment's poses with the learned potential PET-MAD (81 atoms): 958 s on 16 vCPUs (Intel Xeon).", "a search for a step's saddles with the learned potential PET-MAD (81 atoms): 911 s on 16 vCPUs (Intel Xeon).", "rev-vdW-DF2 search for a saddle and its ends in our DFT code, with the learned potential PET-MAD choosing the steps, 2 runs (81 atoms): 1,804 to 2,988 s each on 16 vCPUs (Intel Xeon).", "rev-vdW-DF2 relaxation of a slab in our DFT code (72 atoms): 37 s on 16 vCPUs (AMD EPYC).", "rev-vdW-DF2 single point on a slab in our DFT code, with a search for lower electronic states, 3 runs (72 to 81 atoms): 23 to 422 s each on 16 vCPUs (AMD EPYC).", "r²SCAN+rVV10 single point on a slab in our DFT code, with a search for lower electronic states, 2 runs (72 to 81 atoms): 120 to 173 s each on 16 vCPUs (AMD EPYC).", "optB88-vdW single point on a slab in our DFT code, with a search for lower electronic states, 2 runs (72 to 81 atoms): 48 to 105 s each on 16 vCPUs (AMD EPYC, Intel Xeon).", "RPBE single point on a slab in our DFT code, with a search for lower electronic states, 2 runs (72 to 81 atoms): 37 to 151 s each on 16 vCPUs (AMD EPYC, Intel Xeon).", "searches for saddles and their ends with a learned potential, and not DFT (81 atoms): 25 s on one shared H100.", "rev-vdW-DF2 force constants of an adsorbate by finite differences in our DFT code, 2 runs (81 atoms): 464 to 1,583 s each on 16 vCPUs (AMD EPYC, Intel Xeon)."]}